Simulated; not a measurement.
{"formula": "La2Rh3Ge5", "space_group": "Ibam", "property": "Bader charges", "method": {"name": "r²SCAN, with Bader's analysis of the density", "program": "our DFT code", "known_error": "In our tests on over 100 crystals, our DFT code's and VASP's mean charges of an element differed by 0.01 e in the median, and by about 0.3 e at most, in perchlorates, where our DFT code's match a calculation with all the electrons."}, "notes": ["Sites are numbered by element in the order of the structure's list, and are given only where an element's atoms differ by 0.05 e or more.", "A Bader charge is not an oxidation state: in a salt it's usually smaller, and in an alloy it also counts how the atoms share the space.", "Our own script averages the atoms' charges, and gives any maximum of the density on a bond between two like atoms of a non-metal or metalloid to those atoms.", "Electrons between the atoms, as in an electride, count as an atom's unless the density has a maximum there."], "caution": "The crystal's structure or ground state is in some doubt; see the notes after the results.", "structure": {"cell": {"a": 10.168, "b": 12.175, "c": 6.093}, "sites": [["La", "8j", 0.232, 0.3679, 0], ["Rh", "4a", 0, 0, 0.25], ["Rh", "8j", 0.1084, 0.6397, 0], ["Ge", "4b", 0.5, 0, 0.25], ["Ge", "8g", 0, 0.2259, 0.25], ["Ge", "8j", 0.1553, 0.1012, 0]], "relaxed_in": "r²SCAN", "starting_structure": "a calculated one from the Open Quantum Materials Database"}, "values": {"mean_charges_e": {"La": 1.55, "Rh": -0.79, "Ge": -0.15}, "charges_of_unlike_sites_e": {"Rh1": -0.62, "Rh2": -0.88, "Ge1": -0.08, "Ge2": -0.15, "Ge3": -0.17}, "mean_basin_volumes_Å3": {"La": 20.9, "Rh": 19.6, "Ge": 17.6}}, "ground_state": {"method": "r²SCAN", "program": "our DFT code", "energy_above_hull_meV_per_atom": 0, "magnetic_order": "antiferromagnetic", "kind_of_order_is_decided_in_this_method": false}, "notes_on_the_results": {"notes": ["The remaining notes are on the crystal's structure and ground state.", "The crystal's relaxation began in space group C2/c with 20 atoms in the primitive cell, and ended within 0.03 Å of the higher symmetry of space group Ibam.", "The magnetic order is undecided, since the lowest states are too close to rank with confidence. DFT often gives a metal weak moments that the real one lacks, so this one's may not be real."]}, "run_times": {"this_property": ["Our DFT code, r²SCAN single point with Bader charges (40 atoms, 128 k-points, spin-polarised): 9.1 min on 16 vCPUs (AMD EPYC)."]}}